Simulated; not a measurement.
{"formula": "Ba3InGaSi2", "space_group": "Imm2", "property": "plasma frequency and Fermi velocity", "method": {"name": "r²SCAN", "program": "The DFT code and BoltzTraP2 26.3.1", "known_error": "In our tests on 28 metals, its plasma frequencies missed the measured ones by 13% in the median and were mostly too high, most of all in the magnets Fe and FeSn, at 1.7 and 2.6 times the measured."}, "notes": ["BoltzTraP2 interpolated the bands from 484 irreducible k-points. The sums over the Fermi surface are at 300 K, without spin–orbit coupling. The plasma frequency is Drude's, unscreened. All electrons are taken to have one mean free path λ, which isn't calculated. Correlations that make electrons heavier are left out."], "values": {"plasma_frequency_eV": 2.18, "rms_fermi_velocity_1e5_m_per_s": 3.87, "resistivity_times_mean_free_path_1e-16_ohm_m2": 42.0, "lowest_plasma_frequency_eV": 0.69, "highest_plasma_frequency_eV": 3.08, "resistivity_times_mean_free_path_along_best_axis_1e-16_ohm_m2": 22.2, "resistivity_times_mean_free_path_along_worst_axis_1e-16_ohm_m2": 384}, "structure": {"cell": {"a": 4.372, "b": 5.124, "c": 20.206}, "sites": [["Ba", "2a", 0, 0, 0], ["Ba", "2a", 0, 0, 0.3689], ["Ba", "2b", 0, 0.5, 0.6789], ["In", "2b", 0, 0.5, 0.2461], ["Ga", "2b", 0, 0.5, 0.1147], ["Si", "2a", 0, 0, 0.5491], ["Si", "2a", 0, 0, 0.8217]], "relaxed_in": "r²SCAN", "starting_structure": "a calculated one from the Open Quantum Materials Database"}, "ground_state": {"method": "r²SCAN", "program": "dft", "energy_above_hull_meV_per_atom": 38, "magnetic_order": "none"}, "notes_on_the_results": {"notes": ["The plasma frequency is 3.08 eV along a, 2.05 along b and 0.69 along c, with a root mean square of 2.18. On their own k-mesh, these sums have 0.39 states per eV and atom at the Fermi level.", "The resistivity times λ is 22.2 × 10⁻¹⁶ Ω m² along a, 42.0 along b and 384 along c, with a harmonic mean of 42.0."]}, "run_times": {"this_property": ["r²SCAN single point with band energies (7 atoms, 200 k-points, bands at 73 k-points): 21 s on 4 vCPUs (AMD EPYC).", "r²SCAN single point with band energies, 4 runs (7 atoms, 200 k-points): from 11 s (bands at 192 k-points) to 19 s (bands at 320 k-points) on 16 vCPUs (AMD EPYC), summing to 64 s.", "BoltzTraP2, band interpolation and Boltzmann transport, 3 runs (7 atoms, 4 bands): from 3 s (73 irreducible k-points) to 4 s (484 irreducible k-points) on 4 vCPUs (AMD EPYC), summing to 10 s.", "Together these used 19 vCPU-minutes."]}}